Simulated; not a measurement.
{"formula": "BaPt4B", "space_group": "P6/mmm", "property": "Bader charges", "method": {"name": "r²SCAN, with Bader's analysis of the density", "program": "our DFT code", "known_error": "In our tests on over 100 crystals, our DFT code's and VASP's mean charges of an element differed by 0.01 e in the median, and by about 0.3 e at most, in perchlorates, where our DFT code's match a calculation with all the electrons."}, "notes": ["A Bader charge is not an oxidation state: in a salt it's usually smaller, and in an alloy it also counts how the atoms share the space.", "Our own script averages the atoms' charges, and gives any maximum of the density on a bond between two like atoms of a non-metal or metalloid to those atoms.", "Electrons between the atoms, as in an electride, count as an atom's unless the density has a maximum there.", "The values leave out spin–orbit coupling."], "structure": {"cell": {"a": 5.672, "c": 7.479}, "sites": [["Ba", "1a", 0, 0, 0], ["Ba", "1b", 0, 0, 0.5], ["Pt", "2c", "1/3", "2/3", 0], ["Pt", "6i", 0.5, 0, 0.3025], ["B", "2d", "1/3", "2/3", 0.5]], "relaxed_in": "r²SCAN", "starting_structure": "a calculated one, made by putting other elements into a structure from the Materials Project or the Crystallography Open Database and relaxing it with the learned potential PET-OMat"}, "values": {"mean_charges_e": {"Ba": 1.33, "Pt": -0.41, "B": 0.3}, "mean_basin_volumes_Å3": {"Ba": 21.7, "Pt": 19.0, "B": 6.4}}, "ground_state": {"method": "r²SCAN", "program": "our DFT code", "energy_above_hull_meV_per_atom": 0, "magnetic_order": "none"}, "run_times": {"this_property": ["Our DFT code, r²SCAN single point with Bader charges (12 atoms, 567 k-points): 37 s on 4 vCPUs (AMD EPYC)."]}}